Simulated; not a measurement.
{"formula": "CaLaIr2Ga", "space_group": "Imm2", "property": "surface energy and work function", "of": {"face": "(0 0 1)", "terminations": ["Ca, with Ir2Ga at 1.80 Å beneath it as cut", "La, with Ir2Ga at 1.73 Å beneath it as cut"]}, "method": {"name": "r²SCAN on a slab", "program": "dft", "known_error": "In our r²SCAN tests, work functions were 0.2 eV too low on average and up to 0.7 (37 faces of 16 crystals), and five elements' mean surface energies within 21% of measurement; compounds' are untested."}, "notes": ["The surface stress is rough: in our test on one face of a metal, it went from 0.8 to 1.9 N/m with the mesh and the thickness.", "The slab's two sides differ, so its energy and stress are their means, and any pair of numbers is in the order of the terminations.", "The slab is bare and stoichiometric. A learned potential (PET-OMat) chose its cut and starting positions, from which r²SCAN relaxed it, with its middle held. A reconstruction may have been missed, and no other thickness was tried.", "The values leave out spin–orbit coupling."], "structure": {"cell": {"a": 4.092, "b": 5.834, "c": 8.916}, "sites": [["Ca", "2a", 0, 0, 0], ["La", "2a", 0, 0, 0.3966], ["Ir", "4d", 0, 0.2611, 0.7023], ["Ga", "2b", 0, 0.5, 0.2025]], "relaxed_in": "r²SCAN", "starting_structure": "a guess, made by putting other elements into another crystal's structure, and relaxing or resizing it with learned potentials", "slab": {"atoms": 20, "thickness_A": 17.8, "surface_cell": {"a": 4.09, "b": 5.83, "gamma": 90.0}}}, "values": {"mean_surface_energy_J_per_m2": 0.88, "work_function_eV": [2.16, 1.99], "mean_tensile_surface_stress_averaged_over_directions_N_per_m": 1.9, "outer_atoms_move_out_from_slab_middle_A": [{"Ca": -0.16}, {"La": -0.18}]}, "ground_state": {"method": "r²SCAN", "program": "dft", "energy_above_hull_meV_per_atom": 0, "magnetic_order": "none"}, "notes_on_the_results": {"notes": ["The cut breaks 16.8 Ca–La (3.68 Å), 8.4 Ca–Ga (3.35 Å), 8.4 Ca–Ir (3.06 Å), 8.4 La–Ga (3.41 Å) and 8.4 La–Ir (3.12 Å) bonds per nm², for the two new faces together."]}, "run_times": {"this_property": ["The learned potential PET-OMat, first guess at the structure, which DFT may not use (5 atoms): 9 s on 4 vCPUs (AMD EPYC).", "The learned potential PET-OMat, screening and relaxations of candidate slabs, 3 runs (at most 112 atoms): from 29 s (1 face) to 1.8 min (12 faces) on 16 vCPUs (AMD EPYC), summing to 2.9 min.", "r²SCAN relaxation in a fixed cell, 5 runs (cell with vacuum): from 62 s (20 atoms, 63 k-points, 5 steps) to 3.4 min (40 atoms, 28 k-points, 7 steps) on 16 vCPUs (Intel Xeon), summing to 10 min.", "r²SCAN single point, 8 runs: from 29 s (5 atoms, 14×14×14 k-mesh) to 2.9 min (30 atoms, 70 k-points, cell with vacuum) on 16 vCPUs, summing to 12 min.", "r²SCAN single point, 2 runs (5 atoms): 80 s (1,800 k-points) and 2.8 min (2,100 k-points) on 4 vCPUs (Intel Xeon).", "Together these used 6.9 vCPU-hours.", "These runs were for 5 cuts of its faces together."]}}